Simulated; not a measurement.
{"formula": "Sr4CaO5", "space_group": "I4/m", "property": "point defect", "of": {"defect": "Ca on Sr's site"}, "method": {"name": "HSE06 supercell at one k-point, with the atoms held where r²SCAN left them after a search in PBEsol, and corrected for its size", "program": "VASP 6.6.1, with our DFT code for the band gap and the permittivities, and pydefect 0.10.1 for the correction", "known_error": "This sort of defect wasn't checked systematically, but donors' levels deeper than 0.1 eV were 0.3 eV from measured ones on average, and anion vacancies' 0.5 eV."}, "notes": ["Charges from +2 to −2 were calculated, in a supercell of 50 atoms whose images lie 9.5 Å apart. There, at one mean-value k-point, away from Γ, VASP relaxed 17 defect structures with PBEsol, and then, with r²SCAN, the best at each charge that the defect held. A relaxation stops, often at its first step in the second functional, once it is predicted to gain under 4 meV more in the first or 8 meV in the second, and that gain is counted. One that runs out of steps may have up to 50 meV left. The size correction (after Kumagai and Oba) uses a static permittivity of 18 to 23 by axis.", "An electron that might trap itself beside it wasn't sought.", "The remaining notes are on the crystal's structure and ground state.", "The gap in r²SCAN is typically 20 to 30% too narrow, by our tests."], "caution": "Some of these results are doubtful; see the notes after them.", "structure": {"cell": {"a": 8.044, "c": 5.101}, "sites": [["Sr", "8h", 0.2021, 0.3995, 0], ["Ca", "2a", 0, 0, 0], ["O", "2b", 0, 0, 0.5], ["O", "8h", 0.0952, 0.7102, 0]], "relaxed_in": "r²SCAN", "starting_structure": "a calculated one from the Alexandria database"}, "values": {"stable_charges": null, "transition_levels": null}, "ground_state": {"method": "r²SCAN", "program": "our DFT code", "energy_above_hull_meV_per_atom": 20, "magnetic_order": "none"}, "notes_on_the_results": {"notes": ["VASP then ran HSE06 on two of the defect's structures and on the perfect cell, with the atoms held. Those are the states that were stable in r²SCAN or might become so, and the hybrid hasn't tested any other charge. The valence-band top is the perfect cell's highest level, moved by r²SCAN's step from its k-point to the true top, and the gap of 4.9 eV is HSE06's by our DFT code.", "Its levels in HSE06 aren't settled, since the study in r²SCAN, with self-interaction taken out, traps a hole on it, and the hybrid binds it less than that study does, and by under 0.6 eV if at all, on a structure from that study.", "Counting from the valence-band top, the study from r²SCAN's energies, in the same gap, has (+1/0) at 0.47 eV. That study's energy at a charge of +1 isn't plain r²SCAN's, whose self-interaction tends to spread a carrier. The trapped hole's energy is taken from its orbital, as calculated in the same structure without that carrier. Not all of that study's levels are settled.", "These further numbers aren't settled. By HSE06's own states, at +1 and 0, (+1/0) lies 0.06 eV above the valence-band top."]}, "run_times": {"this_property": ["Our DFT code, r²SCAN single point (10 atoms, 48 k-points): 6 s on 4 vCPUs (AMD EPYC).", "Our DFT code, HSE06 single point with band energies (10 atoms, 45 k-points, bands at 2 k-points): 27 s on 16 vCPUs (AMD EPYC).", "Our DFT code, r²SCAN single point with band energies (10 atoms, 6×6×6 k-mesh, bands at 4 k-points): 10 s on 4 vCPUs (AMD EPYC).", "Our DFT code, r²SCAN DFPT Γ-point phonons, permittivity and Born charges with their ground state (10 atoms, 48 k-points, further k-points of its own for the field's response): 15 s on 16 vCPUs (AMD EPYC).", "pydefect, finite-size charge corrections, 20 runs: 2 to 6 s each on 4 vCPUs (AMD EPYC), summing to 60 s.", "Its runs, timed or not, include those on the perfect crystal, and the semilocal search for the defect's structures."]}}